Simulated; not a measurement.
{"formula": "Co2TiGa", "space_group": "Fm-3m", "property": "relaxed structure and ground state", "method": {"name": "BLYP", "program": "dft", "in_general": "The crystal is relaxed with density functional theory in a plane-wave PAW code, using BLYP, a GGA functional, with spin. DFT starts from a learned potential's guess (PET-MAD or PET-OMat) where that lies near the starting structure, and from the starting structure too where the guess goes far. A few collinear magnetic orders are tried wherever a moment survives, and the relaxation keeps the starting symmetry unless such an order lowers it. All this is at 0 K, for perfectly ordered crystals, without zero-point energy, spin–orbit coupling, a Hubbard U or long-range dispersion forces."}, "structure": {"cell": {"a": 5.912}, "sites": [["Co", "8c", 0.25, 0.25, 0.25], ["Ti", "4a", 0, 0, 0], ["Ga", "4b", 0.5, 0.5, 0.5]], "relaxed_in": "BLYP", "starting_structure": "a measured one from the Crystallography Open Database", "before_relaxation": {"space_group": "Fm-3m", "cell": {"a": 5.848}, "sites": [["Co", "8c", 0.25, 0.25, 0.25], ["Ti", "4a", 0, 0, 0], ["Ga", "4b", 0.5, 0.5, 0.5]]}}, "values": {"volume_Å3_per_atom": 12.91, "density_g_per_cm3": 7.57, "formation_energy_eV_per_atom": -0.438, "band_gap_eV": 0.0, "magnetic_order": "ferromagnetic", "net_spin_moment_μB_per_formula_unit": 1.01, "largest_atomic_spin_moment_μB": 0.63}, "measured": ["Measured at an unlisted temperature: a = 5.848 Å (Ooiwa, Journal of the Physical Society of Japan 54, 1581, 1985; COD 1525031). The relaxed volume is 3.3% larger."], "notes_on_the_results": {"notes": ["Relaxed Co₂TiGa: space group Fm-3m, 4 atoms in the primitive cell, 12.91 Å³ per atom, 7.57 g/cm³", "Neighbours: Co has 4 Ga at 2.56 Å, 4 Ti at 2.56 Å and 6 Co at 2.96 Å. Ti has 8 Co at 2.56 Å and 6 Ga at 2.96 Å. Ga has 8 Co at 2.56 Å and 6 Ti at 2.96 Å.", "Formation energy: −0.438 eV per atom, from ferromagnetic hcp Co (space group P6_3/mmc), hcp Ti (space group P6_3/mmc) and α-Ga (space group Cmce).", "Magnetism: ferromagnetic, with a net moment of 1.01 μB per formula unit (μ₀M = 0.227 T). The moments within atomic spheres, whose radii are about 0.4 of each atom's shortest bond and so grow with it, are Co 0.63, Ti −0.13 μB.", "This is the lowest state found from eight collinear starts. On the structure relaxed from parallel spins, rougher runs with fewer k-points give the states these energies in meV per Co, by the share of Co–Co pairs that are opposed: parallel, 0; 1/3 at 2.96 Å, +5.7; 1/6 at 2.96 Å, +10.5; 2/3 at 2.96 Å (0.4 μB on Co), +32. With each relaxed and with the full k-points, the best other state lies 6.2 meV per Co higher. The list leaves out the state without moments, which lies at +42.", "Band gap (BLYP): none, so it is a metal. The density of states at the Fermi level, averaged over about 0.1 eV, is 0.39 per eV per atom. Its spin polarisation is 93%, in favour of the majority spin. It isn't a half-metal: the minority spin has a gap of 0.13 eV, but the Fermi level lies 0.07 eV below it."]}, "run_times": {"this_calculation": ["BLYP single point, 8 runs: from 2 s (4 atoms, 6×6×6 k-mesh, spin-polarised) to 66 s (8 atoms, 2,048 k-points, spin-polarised) on 4 vCPUs, summing to 2.5 min.", "BLYP single point (16 atoms, 1,024 k-points, spin-polarised): 32 s on 16 vCPUs (Intel Xeon).", "BLYP relaxation, 3 runs (spin-polarised): from 5 s (4 atoms, 9×9×9 k-mesh, 5 steps) to 52 s (8 atoms, 392 k-points, 5 steps) on 4 vCPUs, summing to 97 s.", "BLYP relaxation, 3 runs (spin-polarised): from 17 s (16 atoms, 196 k-points, 6 steps) to 59 s (8 atoms, 2,048 k-points, 5 steps) on 16 vCPUs, summing to 99 s.", "BLYP single point, 4 runs (spin-polarised, light settings): from 5 s (4 atoms, 9×9×9 k-mesh) to 27 s (8 atoms, 432 k-points) on 4 vCPUs, summing to 66 s.", "BLYP single point with band energies, 3 runs (4 atoms, 16×16×16 k-mesh, spin-polarised): from 19 s (bands at 5 k-points) to 22 s (bands at 145 k-points) on 4 vCPUs (Intel Xeon), summing to 61 s.", "Together these used 60 vCPU-minutes."]}}